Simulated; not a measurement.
{"formula": "Y2CrO6", "space_group": "C2/c", "property": "orbital make-up of the electronic states", "method": {"name": "r²SCAN, with Löwdin's projections of the states", "program": "our DFT code", "known_error": "In our tests on 61 crystals, our DFT code and VASP agreed within 0.05 eV on a centre and 1 point on a share nine times in ten, but another choice of orbitals often changes a share by 10 to 60% of itself, and typically moves a centre by 0.1 eV, or by 0.3 for an early metal's d and 0.7 for a metal's p."}, "notes": ["Our DFT code projects the states on free atoms' orbitals, made orthogonal by Löwdin's method, and our own script averages over energy, so counts and shares are approximate.", "A shell's centre is the mean energy of the middle 80% of its filled states, over all its element's atoms, and its marks are the means around their 10% and 90% points. Its count includes its share of the bonds, so a formally empty shell has one too.", "What a shell has below the lowest energy that is counted, as in the 2s bands of N, O and F, is left out, so its count can be short.", "Energies are from the valence-band top, and states are counted down to −12 eV. A shell may have gaps between its marks, so its centre is a mean and needn't be a level. Weight in a distant band can pull a mark far out, and the centre too.", "The shares of the highest filled and the lowest empty state are means over any states that are degenerate with them. Those within 0.3 eV can differ, since a flatter band nearby can outweigh that state.", "The rest of the states lies in shells that aren't named, such as most elements' outer s, or in no orbital, as between the atoms. Most metals' empty p shells aren't projected on, so their neighbours' counts and shares take in part of that weight.", "The d shell of Y is wide enough to take in part of the neighbours' states, so its weight in the filled states can be too high.", "The remaining notes are on the crystal's structure and ground state.", "The gap in r²SCAN is typically 20 to 30% too narrow, by our tests."], "values": {"filled_shells": {"Y 4d": {"electrons_per_atom": 1.1, "centre_eV": -2.16, "lower_mark_eV": -4.8, "upper_mark_eV": -0.7}, "Cr 3d": {"electrons_per_atom": 3.9, "centre_eV": -4.61, "lower_mark_eV": -5.3, "upper_mark_eV": -2.7}, "O 2p": {"electrons_per_atom": 4.8, "centre_eV": -2.35, "lower_mark_eV": -4.9, "upper_mark_eV": -0.5}}, "shares_within_0.3_eV_of_the_valence_band_top_percent": {"O 2p": 92, "Y 4d": 3, "Cr 3d": 1, "the rest": 3}, "shares_within_0.3_eV_of_the_conduction_band_bottom_percent": {"Cr 3d": 56, "O 2p": 34, "Y 4d": 5, "the rest": 5}, "shares_of_the_highest_filled_state_percent": {"O 2p": 93, "Y 4d": 4, "Cr 3d": 1, "the rest": 3}, "shares_of_the_lowest_empty_state_percent": {"Cr 3d": 55, "O 2p": 33, "Y 4d": 6, "the rest": 7}}, "structure": {"cell": {"a": 13.301, "b": 4.316, "c": 8.108, "beta": 108.49}, "sites": [["Y", "8f", 0.175, 0.0115, 0.0861], ["Cr", "4e", 0, 0.4571, 0.25], ["O", "8f", -0.0007, 0.2299, 0.4126], ["O", "8f", 0.1051, 0.3263, 0.8062], ["O", "8f", 0.2408, 0.4699, 0.6216]], "relaxed_in": "r²SCAN", "starting_structure": "a calculated one from the Open Quantum Materials Database"}, "ground_state": {"method": "r²SCAN", "program": "our DFT code", "energy_above_hull_meV_per_atom": 0, "magnetic_order": "none"}, "run_times": {"this_property": ["Our DFT code, r²SCAN single point with density of states (18 atoms, 144 k-points, 1,568-point k-mesh for the density of states): 43 s on 16 vCPUs (AMD EPYC)."]}}